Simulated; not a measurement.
{"formula": "Sc5GaAl4", "space_group": "P4/mmm", "property": "electric field gradients and quadrupole couplings", "method": {"name": "r²SCAN", "program": "dft", "known_error": "In our tests on 74 crystals, 83 quadrupole couplings of various elements lay typically 10% from the measured ones, and within 25% four times in five, though small ones can be far off."}, "notes": ["The gradients are for atoms at rest. Vzz is the tensor's principal value of largest size. A coupling is the size of eQVzz/h, for the isotope's tabulated quadrupole moment Q (Stone, IAEA, INDC(NDS)-0833, 2021). A site's number counts its element's sites in the structure's order."], "caution": "Some of these results are doubtful; see the notes after them.", "structure": {"cell": {"a": 3.362, "c": 16.851}, "sites": [["Sc", "1a", 0, 0, 0], ["Sc", "2g", 0, 0, 0.2005], ["Sc", "2g", 0, 0, 0.4024], ["Ga", "1d", 0.5, 0.5, 0.5], ["Al", "2h", 0.5, 0.5, 0.1003], ["Al", "2h", 0.5, 0.5, 0.3006]], "relaxed_in": "r²SCAN", "starting_structure": "a calculated one from the Alexandria database"}, "values": {"sites": {"Sc1": {"Vzz_1e21_V_per_m2": 0.07, "asymmetry": 0.0, "isotope": "45Sc", "quadrupole_coupling_size_MHz": 0.368, "highest_NQR_line_MHz": 0.079}, "Sc2": {"Vzz_1e21_V_per_m2": 0.08, "asymmetry": 0.0, "isotope": "45Sc", "quadrupole_coupling_size_MHz": 0.423, "highest_NQR_line_MHz": 0.091}, "Sc3": {"Vzz_1e21_V_per_m2": -0.1, "asymmetry": 0.0, "isotope": "45Sc", "quadrupole_coupling_size_MHz": 0.538, "highest_NQR_line_MHz": 0.115}, "Ga": {"Vzz_1e21_V_per_m2": -0.35, "asymmetry": 0.0, "isotope": "69Ga", "quadrupole_coupling_size_MHz": 1.45, "highest_NQR_line_MHz": 0.725}, "Al1": {"Vzz_1e21_V_per_m2": 0.02}, "Al2": {"Vzz_1e21_V_per_m2": 0.03}}}, "ground_state": {"method": "r²SCAN", "program": "dft", "energy_above_hull_meV_per_atom": 26, "magnetic_order": "none"}, "notes_on_the_results": {"notes": ["By Löwdin's projections, Al1's p orbital along the axis of Vzz holds 0.83 electrons, and the two across it 0.83 each on average; Al2's p orbital along the axis of Vzz holds 0.82 electrons, and the two across it 0.83 each on average. These counts move charge from anions to cations, so they compare only between sites with like neighbours, and to about 0.03 electron. In our tests an imbalance of under 0.2 electron followed the gradient poorly.", "At Sc1, Sc2, Sc3 and Ga, a coarser mesh of k-points may change the gradient by up to a quarter, or by 0.04 × 10²¹ V/m² where it is small.", "At Al1 the asymmetry comes out as 0.00, with Vzz along c, and 27Al's coupling and highest NQR line as 0.076 and 0.023 MHz. Only Vzz is given as a value, and it shows only that the gradient is near zero, since in a metal so small a one may be mostly the k-mesh's noise.", "At Al2 the asymmetry comes out as 0.00, with Vzz along c, and 27Al's coupling and highest NQR line as 0.106 and 0.032 MHz. Only Vzz is given as a value, and it shows only that the gradient is near zero, since in a metal so small a one may be mostly the k-mesh's noise."]}, "run_times": {"this_property": ["r²SCAN single point with electric field gradients (10 atoms, 2,166 k-points): 11 s on 16 vCPUs (AMD EPYC).", "r²SCAN single point with electric field gradients (10 atoms, 968 k-points): 22 s on 4 vCPUs (AMD EPYC).", "r²SCAN single point (10 atoms, 484 k-points): 19 s on 4 vCPUs (AMD EPYC).", "Together these used 5.7 vCPU-minutes."]}}